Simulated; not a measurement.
{"formula": "La2Cu2SnSi", "space_group": "P-6m2", "property": "plasma frequency and Fermi velocity", "method": {"name": "r²SCAN", "program": "The DFT code and BoltzTraP2 26.3.1", "known_error": "In our tests on 28 metals, its plasma frequencies missed the measured ones by 13% in the median and were mostly too high, most of all in the magnets Fe and FeSn, at 1.7 and 2.6 times the measured."}, "notes": ["BoltzTraP2 interpolated the bands from 819 irreducible k-points. The sums over the Fermi surface are at 300 K, without spin–orbit coupling. The plasma frequency is Drude's, unscreened. All electrons are taken to have one mean free path λ, which isn't calculated. Correlations that make electrons heavier are left out."], "structure": {"cell": {"a": 4.394, "c": 8.41}, "sites": [["La", "2g", 0, 0, 0.2377], ["Cu", "1c", "1/3", "2/3", 0], ["Cu", "1f", "2/3", "1/3", 0.5], ["Sn", "1d", "1/3", "2/3", 0.5], ["Si", "1e", "2/3", "1/3", 0]], "relaxed_in": "r²SCAN", "starting_structure": "a calculated one from the Open Quantum Materials Database"}, "values": {"plasma_frequency_eV": 2.19, "rms_fermi_velocity_1e5_m_per_s": 3.33, "resistivity_times_mean_free_path_1e-16_ohm_m2": 40.8, "lowest_plasma_frequency_eV": 0.7, "highest_plasma_frequency_eV": 2.64, "resistivity_times_mean_free_path_along_best_axis_1e-16_ohm_m2": 29.1, "resistivity_times_mean_free_path_along_worst_axis_1e-16_ohm_m2": 209}, "ground_state": {"method": "r²SCAN", "program": "dft", "energy_above_hull_meV_per_atom": 30, "magnetic_order": "none"}, "notes_on_the_results": {"notes": ["The plasma frequency is 2.64 eV in the ab plane and 0.70 along c, with a root mean square of 2.19. On their own k-mesh, these sums have 0.39 states per eV and atom at the Fermi level.", "The resistivity times λ is 29.1 × 10⁻¹⁶ Ω m² in the ab plane and 209 along c, with a harmonic mean of 40.8."]}, "run_times": {"this_property": ["r²SCAN single point with band energies, 2 runs (6 atoms, 405 k-points): 11 s (bands at 64 k-points) and 25 s (bands at 135 k-points) on 4 vCPUs (AMD EPYC).", "r²SCAN single point with band energies, 5 runs (6 atoms, 405 k-points): from 11 s (bands at 288 k-points) to 17 s (bands at 819 k-points) on 16 vCPUs (AMD EPYC), summing to 68 s.", "BoltzTraP2, band interpolation and Boltzmann transport, 4 runs (6 atoms, 6 bands): from 4 s (64 irreducible k-points) to 9 s (819 irreducible k-points) on 4 vCPUs (AMD EPYC), summing to 21 s.", "Together these used 22 vCPU-minutes."]}}